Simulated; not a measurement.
{"formula": "CuGaO2", "space_group": "R-3m", "property": "relaxed structure and ground state", "method": {"name": "LAK", "program": "VASP 6.6.1", "in_general": "The crystal is relaxed with density functional theory in VASP, a plane-wave PAW code, using LAK, a meta-GGA functional, with spin. DFT starts from a learned potential's guess (PET-MAD or PET-OMat) where that lies near the starting structure, and from the starting structure too where the guess goes far. A few collinear magnetic orders are tried wherever a moment survives, and the relaxation keeps the starting symmetry unless such an order lowers it. All this is at 0 K, for perfectly ordered crystals, without zero-point energy, spin–orbit coupling, a Hubbard U or long-range dispersion forces. VASP gives the energies, forces and stresses, and our own optimiser moves the atoms and the cell, with the stress corrected for the finite cutoff."}, "values": {"volume_Å3_per_atom": 11.37, "density_g_per_cm3": 6.04, "formation_energy_eV_per_atom": -1.592, "band_gap_eV": 1.25, "least_direct_gap_eV": 2.2, "magnetic_order": "none"}, "structure": {"cell": {"a": 3.014, "c": 17.341}, "sites": [["Cu", "3a", 0, 0, 0], ["Ga", "3b", 0, 0, 0.5], ["O", "6c", 0, 0, 0.1085]], "relaxed_in": "LAK", "starting_structure": "a calculated one from the Materials Project", "before_relaxation": {"space_group": "R-3m", "cell": {"a": 2.971, "c": 17.187}, "sites": [["Cu", "3a", 0, 0, 0], ["Ga", "3b", 0, 0, 0.5], ["O", "6c", 0, 0, 0.1078]]}}, "notes_on_the_results": {"notes": ["Relaxed CuGaO₂: space group R-3m, 4 atoms in the primitive cell, 11.37 Å³ per atom, 6.04 g/cm³", "Neighbours: Cu has 2 O at 1.88 Å (180° apart). Ga has 6 O at 2.01 Å [GaO₆ octahedron, angles 83 to 97°]. O has 1 Cu at 1.88 Å and 3 Ga at 2.01 Å. The shortest Cu–Cu distance is 3.01 Å, Ga–Ga 3.01 Å and Cu–Ga 3.37 Å.", "Formation energy: −1.592 eV per atom, from fcc Cu (space group Fm-3m), α-Ga (space group Cmce) and O₂ molecules.", "Magnetism: no moments. No lower state came from starting with parallel or opposed spins.", "Band gap (LAK): 1.25 eV, indirect, from a point near k = (0.2, 0.4, 1) to Γ. The least direct gap is 2.20 eV, at Γ. Here k is in the reciprocal axes of the conventional cell."]}, "run_times": {"this_calculation": ["The learned potential PET-MAD, first guess at the structure, which DFT may not use (4 atoms): 10 s on 4 vCPUs (AMD EPYC).", "VASP, LAK single point, 5 runs: from 25 s (4 atoms, 128 k-points, light settings) to 2.0 min (8 atoms, 64 k-points, spin-polarised, light settings) on 4 vCPUs, summing to 5.1 min.", "The learned potential PET-OMat, finite-difference Hessian to precondition DFT's relaxation, 2 runs (4 atoms): 11 s each on 4 vCPUs.", "VASP, LAK relaxation, 2 runs (4 atoms): 2.4 min (108 k-points, 4 steps) and 2.5 min (400 k-points, 3 steps) on 4 vCPUs.", "VASP, LAK single point with band energies (4 atoms, 256 k-points, bands at 165 k-points): 2.3 min on 4 vCPUs (Intel Xeon).", "Together these used 51 vCPU-minutes."]}}